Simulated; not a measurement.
{"formula": "Cs3Hg2MnCl9", "space_group": "R-3m", "property": "band gap", "method": {"name": "HSE06, without phonons or spin–orbit coupling, but for the values that name the coupling", "program": "dft", "known_error": "We have no test on such magnets, and in our tests on 44 magnetic insulators of 3d metals HSE06 missed the measured gap by 0.7 eV on average."}, "notes": ["Whether the gap is direct is judged in the zone of the magnetic cell, which is twice as large as the crystal's primitive cell and folds its bands.", "That is with the moments along c, and is only an estimate, since a magnet's band edges may be other states in the two methods.", "The remaining notes are on the crystal's structure and ground state.", "r²SCAN+U+rVV10 can choose the wrong magnetic order, or give one to a crystal that really has none."], "caution": "The crystal's structure or ground state is in some doubt; see the notes after the results.", "values": {"band_gap_eV": 2.23, "gap_type": "indirect", "least_direct_gap_eV": 2.31, "band_gap_with_spin_orbit_eV": 2.22, "sizes_of_the_largest_moments_within_atomic_spheres_μB": {"Mn": 4.51}}, "structure": {"cell": {"a": 7.347, "c": 28.275}, "sites": [["Cs", "3a", 0, 0, 0], ["Cs", "6c", 0, 0, 0.2212], ["Hg", "6c", 0, 0, 0.3873], ["Mn", "3b", 0, 0, 0.5], ["Cl", "9e", 0.5, 0, 0], ["Cl", "18h", 0.1631, 0.8369, 0.5529]], "relaxed_in": "r²SCAN+U+rVV10 (U = 1.7 eV on Mn)", "starting_structure": "a calculated one, made by putting other elements into a structure from the Materials Project or the Crystallography Open Database and relaxing it with the learned potential PET-OMat"}, "ground_state": {"method": "r²SCAN+U+rVV10", "program": "dft", "energy_above_hull_meV_per_atom": 13, "band_gap_eV": 1.47, "band_gap_with_spin_orbit_eV": 1.46, "magnetic_order": "antiferromagnetic", "kind_of_order_is_decided_in_this_method": false}, "notes_on_the_results": {"notes": ["The gap with spin–orbit coupling is HSE06's, less the 0.01 eV that the coupling takes from the gap in r²SCAN+U+rVV10 on this structure.", "The remaining notes are on the crystal's structure and ground state.", "The magnetic order is undecided, since the lowest states are too close to rank with confidence. The spins lie 7.3 Å or more apart and hardly couple, so they would be paramagnetic at all but the lowest temperatures."]}, "run_times": {"this_property": ["HSE06 single point with band energies (30 atoms, 9 k-points, bands at 6 k-points, spin-polarised): 5.6 min on 32 vCPUs (Intel Xeon)."]}}